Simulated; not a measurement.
{"formula": "Rb2CdNiF6", "space_group": "Fm-3m", "property": "relaxed structure and formation energy", "method": {"name": "r²SCAN+U (U = 2.4 eV on Ni)", "program": "dft", "known_error": "On oxides and halides with a U in our tests, it missed measured formation enthalpies by 0.03 eV per atom and volumes by 1% on average. Its competing phases and elements may have used any of our builds. Put on one zero, their energies agreed within 0.13 meV per atom in nine of ten, but about one magnetic run in fifty ended in another state."}, "notes": ["A learned potential took the relaxation's first steps, and DFT finished it. No distortion of lower symmetry was looked for, except any that an order of spins or orbitals brings, so the crystal may be unstable against one.", "The hull is built from a list of measured and predicted phases of these elements, in the same method. Most of those were relaxed by a learned potential and then loosely by DFT, which in a few left the potential's cell as it was.", "The energies of the metals with a U, and of O₂, F₂ and Cl₂, each have a shift that is fitted to measured formation enthalpies.", "In our tests on fluorides of Cr and Co, the method favoured the metal's higher valence by about 0.2 eV per metal atom, which bears on the energy above the hull.", "The formation energy is relative to bcc Rb, hcp Cd, Ni's fitted energy and F₂'s fitted energy.", "Our list of phases has no other structure of this formula, so none was compared.", "Its gap is called direct or indirect in the zone of the magnetic cell, which is twice as large as the crystal's primitive cell and folds its bands.", "In our tests on five chlorides and bromides, the gap in r²SCAN with a U was up to 1.5 eV too narrow. We have tested no fluoride, whose gap may be several eV too narrow.", "r²SCAN+U can choose the wrong magnetic order, or give one to a crystal that really has none."], "caution": "Some of these results are doubtful; see the notes after them.", "structure": {"cell": {"a": 8.472}, "sites": [["Rb", "8c", 0.25, 0.25, 0.25], ["Cd", "4a", 0, 0, 0], ["Ni", "4b", 0.5, 0.5, 0.5], ["F", "24e", 0.2619, 0, 0]], "relaxed_in": "r²SCAN+U (U = 2.4 eV on Ni)", "before_relaxation": {"source": "a calculated one from the Alexandria database", "space_group": "Fm-3m", "cell": {"a": 8.608}, "sites": [["Rb", "8c", 0.25, 0.25, 0.25], ["Cd", "4a", 0, 0, 0], ["Ni", "4b", 0.5, 0.5, 0.5], ["F", "24e", 0.2624, 0, 0]]}}, "values": {"formation_energy_eV_per_atom": -2.694, "energy_above_hull_meV_per_atom": 0, "band_gap_eV": 4.3, "gap_is_direct": true, "least_direct_gap_eV": 4.3, "density_g_per_cm3": 4.98, "volume_Å3_per_atom": 15.2, "magnetic_order": "antiferromagnetic", "kind_of_order_is_decided_in_this_method": true, "net_moment_μB_per_formula_unit": 0.0, "dimensions_of_bonding": 3, "is_polar": false, "nearest_neighbours_Å": {"Ni–F": 2.02, "Cd–F": 2.22, "Rb–F": 3.0}, "neighbours": {"Rb": "12 F at 3.00 Å [RbF₁₂ cuboctahedron]", "Cd": "6 F at 2.22 Å [CdF₆ octahedron]", "Ni": "6 F at 2.02 Å [NiF₆ octahedron]", "F": "1 Ni at 2.02 Å, 1 Cd at 2.22 Å (Ni–F–Cd 180°) and 4 Rb at 3.00 Å"}, "shortest_distances_of_other_pairs_Å": {"Rb–Cd": 3.67, "Rb–Ni": 3.67}, "lowest_mixture_of_other_formulas": [{"formula": "RbCdF3", "space_group": "Pm-3m", "share_of_atoms": 0.5, "formation_energy_eV_per_atom": -2.724, "structure_is_from": "the Materials Project"}, {"formula": "RbNiF3", "space_group": "Pm-3m", "share_of_atoms": 0.5, "formation_energy_eV_per_atom": -2.649, "structure_is_by_analogy": true}], "energy_above_that_mixture_meV_per_atom": -7}, "notes_on_the_results": {"notes": ["Through its 6 F, Cd shares corners with 6 Ni. Through its 6 F, Ni shares corners with 6 Cd. That count leaves out Rb.", "The RbNiF₃ in the mixture lies 2 meV per atom below a measured form, which is in space group P6_3/mmc (COD 1526766).", "In rougher runs, whose k-points may differ, another magnetic order lies only 1.0 meV per Ni above the one that is given, and has a gap in r²SCAN+U that is about 0.3 eV wider.", "Occupations of the d shells' natural orbitals, out of 1 for each spin, with U = 2.4 eV on Ni: Ni, majority 1.00 × 5 and minority 1.00 × 3, 0.10 × 2."]}, "run_times": {"relaxation_and_ground_state": ["The learned potential PET-OMat, first guess at the structure, which DFT may not use (10 atoms): 6 s on 4 vCPUs (AMD EPYC).", "r²SCAN+U single point, 7 runs: from 5 s (10 atoms, 4×4×4 k-mesh, spin-polarised, light settings) to 12 s (10 atoms, 432 k-points, spin-polarised) on 4 vCPUs, summing to 60 s.", "r²SCAN+U single point (20 atoms, 216 k-points, spin-polarised): 10 s on 16 vCPUs (AMD EPYC).", "r²SCAN+U relaxation (10 atoms, 4×4×4 k-mesh, spin-polarised, 5 steps): 12 s on 4 vCPUs (Intel Xeon).", "r²SCAN+U single point with band energies, 2 runs (20 atoms, 216 k-points, spin-polarised): 9 s (bands at 14 k-points) and 21 s (bands at 65 k-points) on 16 vCPUs (AMD EPYC).", "Together these used 16 vCPU-minutes."]}}